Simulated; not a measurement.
{"formula": "VMnSi", "space_group": "P-62m", "property": "altermagnetism and spin splitting", "method": {"name": "r²SCAN", "program": "dft", "known_error": "Its classing of a given order agreed with a second analysis for all 137 antiferromagnets in our tests, so it is as sure as the calculated order and structure."}, "notes": ["The remaining notes are on the crystal's structure and ground state.", "A non-collinear magnetic order, of which none was calculated, may be lower.", "r²SCAN can give a metal moments that are too large, or that the real one lacks, and can choose the wrong order."], "caution": "The crystal's structure or ground state is in some doubt; see the notes after the results.", "structure": {"cell": {"a": 6.351, "c": 3.284}, "sites": [["V", "3f", 0.4073, 0, 0], ["Mn", "3g", 0.7423, 0, 0.5], ["Si", "1a", 0, 0, 0], ["Si", "2d", "1/3", "2/3", 0.5]], "relaxed_in": "r²SCAN", "starting_structure": "a calculated one from the Alexandria database"}, "values": {"is_altermagnet": false, "largest_spin_moment_within_a_sphere_μB": 2.54}, "ground_state": {"method": "r²SCAN", "program": "dft", "energy_above_hull_meV_per_atom": 41, "magnetic_order": "antiferromagnetic"}, "notes_on_the_results": {"notes": ["In the calculated order, spins are opposed in all of the Mn–V pairs at 2.69 Å and in half at 2.80 Å. The real crystal's pattern can be another.", "It isn't an altermagnet, since a translation takes one spin's atoms to the other's, which makes the two spins' bands the same at every k-point. None of the orders that were searched is one.", "The remaining notes are on the crystal's structure and ground state.", "In its magnetic order, a distortion strains the crystal by up to 0.2% and shifts atoms by up to 0.02 Å, which is averaged out in the structure that is given."]}}